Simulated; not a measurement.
{"material": "amorphous Sn₈Ge₆Te₈₆", "family": "selector and phase-change alloys", "design": {"base": "Te", "second": "Sn", "second_percent": 8, "third": "Ge", "third_percent": 6, "fourth": null, "fourth_percent": 0}, "nominal_atomic_percent": {"Ge": 6.0, "Sn": 8.0, "Te": 86.0}, "method": "One cell of this glass, which learned potentials quenched from the melt and DFT then relaxed. One cell's values scatter about the glass's. The melts were cooled under a load, which was chosen to bring six trial glasses near their measured densities. So fast a quench leaves more disorder than a real glass has, and the composition may really crystallise or unmix. VASP then calculated the cells in r²SCAN+rVV10 at one k-point, without spin. A cell counts as relaxed if no force is over 0.15 eV/Å. A learned potential proposes how the ions follow a strain or a field, and directions in which it slides are pinned. That can leave one cell's modulus a fifth too high. The moduli are Voigt's averages, an upper bound. Neighbours are counted within 0.4 Å of the sum of their covalent radii but not across four-membered rings, and their means are over the atoms. The mean bond length averages each kind of bond's median. The formation energy is from the elements' crystals and molecules, whose runs had their own cutoff and k-meshes, with no correction. The electrons' responses are plain r²SCAN's. The spectrum is of independent electrons on a finer mesh, with the empty bands raised by HSE06's shift. Tauc's line is fitted where α is 100,000 to 400,000 per cm. The index is at 1550 nm, from that spectrum alone. The index leaves out the defects' absorption, below the Tauc gap or under 0.25 eV in r²SCAN. A nearly gapless cell's index can be a fifth from the others'.", "check_against_measurements": {"summary": "Against measurements on chalcogenide films and glasses, this method's mean error, and its root-mean-square error in a change, were: density 3% low and 4% (32 cases, and 1 with no value); Young's modulus 14% low and 20% (32 cases); index 7% high and 11% (18 cases); dielectric constant κ 4% high and 24% (8 cases, and 2 with no value); Tauc gap 22% low and 29% (27 cases). Over amorphous materials of all sorts, they were 1% high and 2% for 50 bond lengths, and 1% high and 13% for 53 coordination numbers. Between like materials the Tauc gap did no better than predicting no change. There were too few cases to judge dielectric constant κ. No formation energy or thermal conductivity was compared.", "properties": {"density": {"bar": "met", "least_change_taken_as_resolved": "10%"}, "Young's modulus": {"bar": "missed, with an error in a change of 20%, against a bar of 13% and 44% for predicting no change", "least_change_taken_as_resolved": "22%"}, "refractive index": {"bar": "missed, with an error in a change of 11%, against a bar of 3.5% and 22% for predicting no change", "least_change_taken_as_resolved": "13%"}, "mean bond length": {"bar": "missed, with an error in a change of 2.7% among films, against a bar of 2% and 22% for predicting no change", "least_change_taken_as_resolved": "4%"}, "mean coordination number": {"bar": "missed, with an error in a change of 13% (15% among films), against a bar of 10% and 69% for predicting no change", "least_change_taken_as_resolved": "17%"}}, "failed": {"Tauc gap, between like materials": "an error in a change of 29%, against a bar of 9% and 24% for predicting no change"}}, "atoms_in_the_cell": {"Ge": 6, "Sn": 8, "Te": 86}, "density_g_per_cm3": 5.774, "youngs_modulus_gpa": 23.235, "mean_coordination": 2.62, "mean_bond_length_angstrom": 2.855, "formation_energy_ev_per_atom": 0.05, "refractive_index": 4.925, "tauc_gap_ev": 0.397, "bulk_modulus_gpa": 17.63, "shear_modulus_gpa": 9.074, "hse06_gap_between_levels_at_gamma_ev": 0.389, "failures": ["It gave no response to a field. Its gap in r²SCAN is under 0.25 eV, which is too narrow for a finite field."], "structure_from_the_learned_potential": {"cubic_cell_side_angstrom": 15.092, "positions_angstrom": {"Ge": [[10.318, 14.644, 9.661], [1.625, 13.308, 4.535], [13.457, 14.562, 5.963], [7.026, 7.71, 11.74], [13.123, 12.137, 14.939], [4.95, 8.764, 1.688]], "Sn": [[6.68, 14.21, 8.327], [11.369, 0.14, 13.357], [9.607, 1.623, 1.099], [3.553, 12.032, 8.641], [13.073, 14.79, 2.273], [9.907, 10.23, 9.155], [9.418, 14.518, 5.124], [6.904, 7.865, 7.038]], "Te": [[11.468, 4.692, 14.211], [8.347, 5.104, 5.502], [3.216, 4.237, 8.082], [2.248, 11.389, 12.802], [12.804, 6.589, 0.863], [14.416, 3.627, 6.194], [6.668, 6.069, 9.652], [3.772, 8.581, 7.647], [7.246, 3.434, 3.468], [12.711, 1.961, 0.398], [5.769, 12.677, 10.923], [6.942, 14.007, 14.617], [2.934, 1.893, 14.714], [7.967, 8.68, 3.914], [0.036, 9.621, 13.314], [1.318, 12.783, 10.688], [11.923, 1.464, 6.692], [4.522, 5.58, 14.18], [4.177, 13.806, 4.732], [10.986, 5.018, 4.274], [12.355, 12.755, 4.477], [14.182, 7.121, 11.898], [0.226, 3.142, 10.335], [5.884, 6.432, 2.325], [10.927, 13.446, 0.517], [10.269, 12.977, 11.632], [8.785, 1.442, 13.455], [6.53, 9.99, 0.039], [14.09, 14.638, 12.273], [9.008, 4.376, 1.45], [12.944, 4.694, 10.334], [1.079, 11.795, 2.405], [6.996, 10.293, 8.902], [0.178, 13.634, 0.361], [4.689, 8.803, 12.032], [4.966, 14.931, 12.35], [3.064, 0.85, 10.37], [0.672, 3.358, 1.41], [0.724, 9.174, 8.869], [2.712, 4.407, 2.916], [12.993, 10.316, 1.687], [3.232, 0.112, 1.736], [0.319, 6.463, 8.531], [9.971, 7.613, 7.617], [3.677, 14.885, 7.706], [9.787, 13.069, 7.639], [10.207, 7.705, 2.393], [4.829, 3.019, 10.099], [5.0, 12.277, 0.598], [14.272, 13.657, 8.261], [2.715, 8.796, 0.356], [3.733, 7.084, 10.011], [5.474, 3.081, 14.971], [13.104, 9.546, 9.441], [7.032, 0.437, 1.934], [13.648, 8.621, 5.033], [1.094, 11.813, 6.607], [10.932, 1.371, 3.765], [10.337, 10.003, 0.87], [4.95, 4.093, 5.918], [8.309, 1.196, 10.022], [1.188, 7.602, 2.261], [1.31, 9.414, 4.552], [5.981, 11.764, 6.727], [8.857, 9.545, 11.795], [14.731, 2.15, 12.946], [8.125, 12.717, 3.427], [9.488, 10.734, 4.937], [12.968, 11.251, 12.43], [9.536, 5.513, 9.44], [13.777, 5.02, 2.912], [0.315, 0.497, 4.527], [12.717, 0.714, 9.451], [4.573, 7.011, 4.838], [4.531, 9.906, 3.993], [7.182, 0.989, 5.992], [2.585, 4.651, 12.347], [3.782, 1.985, 3.918], [12.301, 5.382, 6.707], [11.032, 3.064, 11.629], [8.52, 3.022, 7.683], [0.311, 5.536, 13.842], [1.225, 5.728, 5.967], [10.485, 7.064, 13.023], [12.652, 10.486, 6.708], [7.852, 6.261, 13.715]]}}, "structure_relaxed_by_dft": {"cubic_cell_side_angstrom": 15.261, "positions_angstrom": {"Ge": [[10.316, 14.903, 9.726], [1.441, 13.504, 4.518], [13.528, 14.787, 6.051], [7.179, 7.821, 11.746], [13.091, 12.296, 0.012], [5.034, 8.602, 1.662]], "Sn": [[6.732, 14.503, 8.404], [11.468, 15.176, 13.47], [9.878, 1.552, 1.003], [3.641, 12.299, 8.862], [12.992, 14.94, 2.363], [9.84, 10.445, 9.057], [9.277, 14.806, 5.161], [7.477, 7.643, 6.566]], "Te": [[11.587, 4.76, 14.498], [8.544, 5.104, 5.425], [3.245, 4.423, 8.204], [2.141, 11.573, 13.267], [13.046, 6.699, 0.95], [14.843, 3.996, 6.289], [6.75, 6.208, 9.662], [3.486, 8.657, 7.455], [7.206, 2.933, 3.296], [12.78, 1.921, 0.376], [6.11, 12.758, 10.81], [7.075, 13.695, 14.532], [3.02, 1.793, 14.739], [8.196, 8.746, 3.862], [15.247, 9.774, 13.651], [1.258, 12.897, 11.062], [12.015, 1.556, 6.757], [4.602, 5.627, 14.024], [4.006, 13.845, 4.451], [11.362, 5.003, 4.264], [12.522, 12.875, 4.591], [14.193, 6.905, 11.994], [0.119, 3.141, 10.399], [5.95, 6.302, 2.406], [10.798, 13.574, 0.577], [10.28, 13.111, 11.602], [8.97, 1.387, 13.543], [6.585, 9.708, 15.123], [14.199, 14.579, 12.248], [9.034, 4.22, 1.465], [13.031, 4.685, 10.582], [0.861, 11.866, 2.477], [6.926, 10.403, 8.796], [15.22, 13.826, 0.53], [4.819, 8.906, 12.111], [5.331, 14.869, 12.627], [3.184, 0.989, 10.577], [0.988, 3.143, 1.173], [0.637, 9.425, 9.367], [2.885, 4.357, 2.713], [12.963, 10.513, 1.912], [3.661, 0.001, 1.933], [0.178, 6.705, 8.88], [10.323, 7.752, 7.779], [3.722, 15.18, 8.076], [9.842, 13.399, 7.606], [10.602, 7.675, 2.519], [4.917, 3.152, 10.264], [5.248, 12.091, 0.582], [14.468, 14.022, 8.369], [2.71, 8.75, 0.489], [3.848, 7.339, 9.954], [5.303, 3.184, 0.007], [13.198, 9.826, 9.705], [7.224, 0.504, 1.798], [14.021, 8.752, 5.447], [1.067, 12.193, 6.757], [10.915, 1.416, 3.866], [10.409, 9.999, 0.91], [4.941, 4.147, 6.052], [8.294, 1.286, 10.066], [1.231, 7.783, 2.568], [1.389, 9.766, 4.714], [5.887, 12.053, 6.785], [8.969, 9.703, 11.73], [15.022, 1.873, 12.877], [8.134, 12.896, 3.471], [9.581, 10.907, 4.904], [13.091, 11.291, 12.787], [9.605, 5.675, 9.536], [14.052, 5.177, 3.021], [0.133, 0.547, 4.457], [12.685, 0.874, 9.475], [4.722, 7.197, 5.014], [4.796, 9.934, 3.927], [7.135, 1.156, 6.067], [2.603, 4.67, 12.36], [3.833, 2.1, 4.04], [12.594, 5.615, 6.724], [10.902, 3.033, 12.063], [8.598, 3.316, 7.696], [0.332, 5.422, 13.916], [1.397, 6.203, 6.394], [10.719, 7.172, 13.21], [12.81, 10.689, 6.915], [8.057, 6.497, 13.843]]}}, "run_times": ["melt and quench on a learned NEP in LAMMPS, and an anneal on PET-MAD-S 1.6, 6 runs (100 atoms): 918 to 974 s each on 4 vCPUs (AMD EPYC).", "r²SCAN+rVV10 relaxation in VASP, 6 runs (100 atoms): 821 to 1,880 s each on 16 vCPUs (AMD EPYC, Intel Xeon).", "r²SCAN response to a field in VASP, with no result, 3 runs: 110 to 133 s each on 16 vCPUs (AMD EPYC).", "r²SCAN+rVV10 elastic constants in VASP, 6 runs (100 atoms): 1,141 to 2,086 s each on 16 vCPUs (AMD EPYC, Intel Xeon).", "HSE06 levels in VASP, 4 runs (100 atoms): 220 to 284 s each on 16 vCPUs (AMD EPYC).", "r²SCAN optical spectrum in VASP, 4 runs (100 atoms): 652 to 795 s each on 16 vCPUs (AMD EPYC).", "r²SCAN response to a field in VASP (100 atoms): 6,120 s on 16 vCPUs (Intel Xeon)."]}